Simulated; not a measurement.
{"formula": "Ti2Ge3Si", "space_group": "Pmma", "property": "lattice thermal conductivity", "of": {"temperature_K": 300}, "method": {"name": "the phonons' Boltzmann equation with three-phonon, four-phonon and isotope scattering but none by electrons, and wave-like tunnelling between branches, on forces from r²SCAN", "program": "The DFT code, phono3py 4.13 and FourPhonon 1.3, with our own scripts for the force constants", "known_error": "In our test on six metals, against the lattice's part in published calculations that have the electrons' scattering, three came within 15% and three were about 2 to 4 times too high, and four carbides and nitrides that we checked for their high values were 4 to 9 times too high."}, "notes": ["The conductivity is the ordered model's. Scattering by disorder is left out, so the disordered alloy's may be several times lower, above all where it mixes unlike masses.", "The conductivity is a mean over directions, for the perfect lattice as it is at 0 K, whether or not that survives to this temperature.", "The force constants were fitted to the forces in 118 randomly displaced supercells, without the long-range forces of Born charges, which need a gap.", "In r²SCAN the crystal has no gap, or one of under 0.1 eV. Heat that electrons carry, which is most of a good metal's, is left out, and so is their scattering of phonons. In our test, InAs, InSb and black phosphorus, whose calculated gaps are under 0.1 eV, came within 13% of their measured conductivities. Cu, TiC and θ-TaN came within 15% of the lattice's part in published calculations that have that scattering, but W was 4 times as high. Al was about 2 to 3.5 times as high as published even without it. TiN, HfN, TaC and NbC, which were checked for their high values, were 4 to 9 times as high as published lattice parts.", "The strongest bonds set the cubic forces' share, which says little of a loosely held atom.", "The carriers' medians are weighted by the heat that each mode carries, and that of the free path needn't be the product of the other two. These medians follow whichever modes still carry the heat, so more scattering can raise them.", "The carriers' speed along a direction is only its part that way, and the figures that name no direction are of the mean.", "Branches are counted from the lowest at each wavevector.", "The phonons' mesh has 675 wavevectors, and a listed mode's share of the heat is that of all its equivalent wavevectors together. The modes nearest Γ also stand for the longer waves that the mesh misses, so their shares, and those of the lowest frequencies, depend on the mesh.", "Tunnelling between branches is in the conductivity, and is left out of the shares of the heat and of the medians. Tunnelling isn't calculated again for any figure in grains, with one isotope or without four-phonon scattering.", "The grains' walls are taken to scatter every phonon.", "The heat capacity and the diffusivity too are the vibrations' alone.", "The supercells' electrons are smeared by 0.2 eV, which weakens any anomaly that comes from the Fermi surface.", "Wavevectors q are in the reciprocal axes of the conventional cell."], "structure": {"cell": {"a": 3.639, "b": 3.61, "c": 14.252}, "sites": [["Ti", "2e", 0.25, 0, 0.1079], ["Ti", "2f", 0.25, 0.5, 0.6076], ["Ge", "2e", 0.25, 0, 0.4379], ["Ge", "2e", 0.25, 0, 0.7497], ["Ge", "2f", 0.25, 0.5, 0.9379], ["Si", "2f", 0.25, 0.5, 0.2499]], "relaxed_in": "r²SCAN", "starting_structure": "an ordered model of a disordered alloy, made by putting other elements into a structure from the Materials Project or the Crystallography Open Database and relaxing it with the learned potential PET-OMat"}, "values": {"conductivity_W_per_m_K": 13, "conductivity_by_axis_W_per_m_K": {"a": 16, "b": 15, "c": 7.6}, "isotopically_pure_conductivity_W_per_m_K": 14, "conductivity_in_100_nm_grains_W_per_m_K": 8.2, "lattice_thermal_diffusivity_mm2_per_s": 5.4, "isochoric_heat_capacity_MJ_per_m3_K": 2.42, "heat_carriers": {"median_free_path_nm": 43, "median_speed_km_per_s": 3.2, "median_lifetime_ps": 12, "percent_of_heat_capacity_that_carries_half_the_heat": 1.6}, "heat_carriers_along_the_best_direction": {"median_speed_km_per_s": 2.4, "median_lifetime_ps": 8.9, "percent_of_heat_capacity_that_carries_half_the_heat": 1.5}, "heat_carriers_along_the_worst_direction": {"median_speed_km_per_s": 2.7, "median_lifetime_ps": 24, "percent_of_heat_capacity_that_carries_half_the_heat": 0.24}, "frequency_below_which_heat_is_carried_cm-1": {"50%": 86, "90%": 189}, "percent_of_heat_by_frequency_cm-1": {"0 to 50": 24, "50 to 75": 17, "75 to 100": 17, "100 to 125": 11, "125 to 150": 10, "150 to 175": 8, "175 to 200": 4, "200 to 225": 4, "225 to 250": 2, "over 250": 3}, "percent_of_heat_by_branch": {"1": 15, "2": 11, "3": 21, "4": 7, "5": 11, "6": 5, "7 to 36": 30}, "modes_that_carry_the_most_heat": [{"branch": 3, "at": "q = (0, 1/15, 0)", "equivalent_wavevectors": 2, "frequency_cm-1": 39, "speed_km_per_s": 6.2, "lifetime_ps": 130, "percent_of_heat": 4.3}, {"branch": 3, "at": "q = (0, 0, 1/3)", "equivalent_wavevectors": 2, "frequency_cm-1": 40, "speed_km_per_s": 5.1, "lifetime_ps": 96, "percent_of_heat": 3.0}, {"branch": 3, "at": "q = (1/15, 0, 0)", "equivalent_wavevectors": 2, "frequency_cm-1": 40, "speed_km_per_s": 6.5, "lifetime_ps": 85, "percent_of_heat": 3.0}, {"branch": 1, "at": "q = (1/15, 1/15, 0)", "equivalent_wavevectors": 4, "frequency_cm-1": 31, "speed_km_per_s": 3.5, "lifetime_ps": 130, "percent_of_heat": 2.4}, {"branch": 5, "at": "q = (1/15, 1/15, 1/3)", "equivalent_wavevectors": 8, "frequency_cm-1": 72, "speed_km_per_s": 6.0, "lifetime_ps": 16, "percent_of_heat": 1.7}, {"branch": 5, "at": "q = (1/15, 0, 1/3)", "equivalent_wavevectors": 4, "frequency_cm-1": 59, "speed_km_per_s": 5.8, "lifetime_ps": 28, "percent_of_heat": 1.7}, {"branch": 1, "at": "q = (0, 1/15, 1/3)", "equivalent_wavevectors": 4, "frequency_cm-1": 33, "speed_km_per_s": 3.2, "lifetime_ps": 81, "percent_of_heat": 1.5}, {"branch": 3, "at": "q = (1/15, 1/15, 0)", "equivalent_wavevectors": 4, "frequency_cm-1": 59, "speed_km_per_s": 6.6, "lifetime_ps": 22, "percent_of_heat": 1.5}], "heat_capacity_weighted_anharmonic_linewidth_percent_of_frequency": 0.67, "cubic_forces_at_classical_thermal_displacements_percent_of_harmonic": 16, "four_phonon_percent_of_heat_carrying_phonons_scattering": 4, "tunnelling_percent_of_conductivity": 2}, "ground_state": {"method": "r²SCAN", "program": "dft", "energy_above_hull_meV_per_atom": 54, "magnetic_order": "none"}, "notes_on_the_results": {"notes": ["The conductivity would be 5% higher without four-phonon scattering, and 1% lower in the relaxation-time approximation.", "Our own correction for the longest sound waves, which phono3py's mesh samples poorly, gives 11% of the conductivity.", "A separate calculation of its harmonic spectrum, by frozen waves, found no imaginary mode at its own wavevectors."]}, "run_times": {"this_property": ["Drawing of randomly displaced supercells: 1 s on 4 vCPUs (Intel Xeon).", "r²SCAN single point, 122 runs: from 16 s (36 atoms, 30 k-points) to 84 s (60 atoms, 60 k-points) on 16 vCPUs (AMD EPYC), summing to 69 min.", "phono3py and FourPhonon, phonon Boltzmann transport with three-phonon scattering and randomly sampled four-phonon processes, after a fit of force constants to given forces (12 atoms, 675 three-phonon q-points): 3.6 min on 16 vCPUs (Intel Xeon).", "Together these used 19 vCPU-hours."]}}